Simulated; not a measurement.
{"formula": "C8H12FNO4S", "space_group": "P-1", "property": "Bader charges", "method": {"name": "r²SCAN+rVV10, with Bader's analysis of the density", "program": "our DFT code", "known_error": "In our tests on over 100 crystals, our DFT code's and VASP's mean charges of an element differed by 0.01 e in the median, and by about 0.3 e at most, in perchlorates, where our DFT code's match a calculation with all the electrons."}, "notes": ["Sites are numbered by element in the order of the structure's list, and are given only where an element's atoms differ by 0.05 e or more.", "A Bader charge is not an oxidation state: in a salt it's usually smaller, and in an alloy it also counts how the atoms share the space.", "Our own script averages the atoms' charges, and gives any maximum of the density on a bond between two like atoms of a non-metal or metalloid to those atoms.", "The remaining notes are on the crystal's structure and ground state.", "In a crystal of molecules, the gap in r²SCAN+rVV10 was typically 35 to 45% narrower than by G₀W₀ in our tests."], "structure": {"cell": {"a": 6.917, "b": 7.479, "c": 9.624, "alpha": 80.61, "beta": 81.14, "gamma": 78.35}, "sites": [["C", "2i", 0.0313, 0.357, 0.3031], ["C", "2i", 0.0505, 0.6147, 0.1129], ["C", "2i", 0.0532, 0.2218, 0.9711], ["C", "2i", 0.2499, 0.167, 0.9543], ["C", "2i", 0.2631, 0.4015, 0.7342], ["C", "2i", 0.3039, 0.2547, 0.6318], ["C", "2i", 0.3803, 0.2631, 0.8424], ["C", "2i", 0.4663, 0.1414, 0.7213], ["H", "2i", 0.0411, 0.8485, 0.9466], ["H", "2i", 0.0541, 0.3871, 0.4061], ["H", "2i", 0.0685, 0.7422, 0.6806], ["H", "2i", 0.1726, 0.2984, 0.2475], ["H", "2i", 0.1814, 0.1797, 0.6432], ["H", "2i", 0.3189, 0.0501, 1.0236], ["H", "2i", 0.3497, 0.2987, 0.5201], ["H", "2i", 0.3394, 0.5164, 0.6922], ["H", "2i", 0.3577, 0.674, 0.9188], ["H", "2i", 0.4736, -0.0077, 0.7484], ["H", "2i", 0.4287, 0.3745, 0.1495], ["H", "2i", 0.4901, 0.3135, 0.8891], ["O", "2i", 0.1485, 0.9208, 0.259], ["O", "2i", 0.2331, 0.5617, 0.0808], ["O", "2i", 0.2883, 0.636, 0.408], ["O", "2i", 0.4501, 0.716, 0.8384], ["N", "2i", 0.058, 0.4767, 0.7817], ["S", "2i", 0.2924, 0.8233, 0.3491], ["F", "2i", 0.2605, 0.9345, 0.481]], "relaxed_in": "r²SCAN+rVV10", "starting_structure": "a measured one from the Crystallography Open Database"}, "values": {"mean_charges_e": {"C": 0.25, "H": 0.17, "O": -1.3, "N": -1.29, "S": 3.2, "F": -0.72}, "charges_of_unlike_sites_e": {"C1": 0.34, "C2": 1.47, "C3": -0.02, "C4": -0.04, "C5": 0.39, "C6": -0.02, "C7": 0.02, "C8": -0.17, "H1": 0.09, "H2": 0.04, "H3": 0.06, "H4": 0.07, "H5": 0.07, "H6": 0.08, "H7": 0.07, "H8": 0.09, "H9": 0.61, "H10": 0.17, "H11": 0.61, "H12": 0.09, "O1": -1.36, "O2": -1.25, "O3": -1.36, "O4": -1.25}, "mean_basin_volumes_Å3": {"C": 8.4, "H": 5.3, "O": 17.9, "N": 10.9, "S": 5.5, "F": 16.8}}, "ground_state": {"method": "r²SCAN+rVV10", "program": "our DFT code", "energy_above_hull_meV_per_atom": 254, "magnetic_order": "none"}, "notes_on_the_results": {"notes": ["The remaining notes are on the crystal's structure and ground state.", "Its volume ends 11% smaller and its cell's c ends 7% shorter than in the measured structure from which it began. The calculation leaves out thermal and zero-point expansion."]}, "run_times": {"this_property": ["Our DFT code, r²SCAN+rVV10 single point with Bader charges (54 atoms, 90 k-points): 23 s on 16 vCPUs (AMD EPYC)."]}}